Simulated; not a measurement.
{"formula": "Mg14CrCu", "space_group": "P-6m2", "property": "electric field gradients and quadrupole couplings", "method": {"name": "r²SCAN", "program": "dft", "known_error": "In our tests on 74 crystals, none a known magnet or with a U, 83 quadrupole couplings lay typically 10% from the measured ones, but small ones can be far off, and in four salts with nearly degenerate d orbitals Fe's Mössbauer splittings were mostly 1.6 to 3 times too large."}, "notes": ["The gradients are those of the magnetic state, whose order, uneven filling of the orbitals or slight distortion can give a site a gradient or an asymmetry that the structure's symmetry forbids.", "The remaining notes are on the crystal's structure and ground state.", "r²SCAN puts the magnetic metals Cr, Fe and Co too low in energy beside many of their compounds, so one that has been made can seem unstable, most of all where that element is among its competing phases.", "r²SCAN can give a metal moments that are too large, or that the real one lacks, and can choose the wrong order."], "caution": "Some of these results are doubtful; see the notes after them.", "structure": {"cell": {"a": 6.242, "c": 9.958}, "sites": [["Mg", "2g", 0, 0, 0.2481], ["Mg", "3j", 0.8321, 0.1679, 0], ["Mg", "3k", 0.8349, 0.1651, 0.5], ["Mg", "6n", 0.4946, 0.5054, 0.2558], ["Cr", "1c", "1/3", "2/3", 0], ["Cu", "1d", "1/3", "2/3", 0.5]], "relaxed_in": "r²SCAN", "starting_structure": "a calculated one from the Alexandria database"}, "values": {"sites": null}, "ground_state": {"method": "r²SCAN", "program": "dft", "energy_above_hull_meV_per_atom": 71, "magnetic_order": "antiferromagnetic"}, "notes_on_the_results": {"notes": ["The gradients are for atoms at rest. Vzz is the tensor's principal value of largest size, in 10²¹ V/m², and η its asymmetry. C_Q is the size of eQVzz/h, for ⁶³Cu, which has spin 3/2 and Q = −220 mb (Stone, IAEA, INDC(NDS)-0833, 2021). A site's number counts its element's sites in the structure's order. None is given as a value, since a gradient at Cu didn't settle.", "The gradient at Cu didn't settle, since its Vzz of about +0.10 changes by 0.23 on a coarser mesh of k-points.", "Vzz at other sites: Mg1 −0.06, Mg2 −0.48 to −0.41, Mg3 −0.19 to −0.13, Mg4 −0.28 to −0.25, Cr +0.21 (with η = 0.83, so of unsure sign). Vzz at Mg1, Mg3 and Cr is unsure, since it changes much with the k-points.", "At another element's site that isn't called unsure, a coarser mesh of k-points may change the gradient by up to a quarter, or by 0.04 × 10²¹ V/m² where it is small.", "The remaining notes are on the crystal's structure and ground state.", "A non-collinear magnetic order, of which none was calculated, is likely to be lower."]}, "run_times": {"this_property": ["r²SCAN single point with electric field gradients, 2 runs (32 atoms, spin-polarised): 1.8 min (96 k-points) and 2.5 min (160 k-points) on 16 vCPUs (Intel Xeon)."]}}